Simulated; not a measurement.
{"formula": "Rb3KHg2F9", "space_group": "P-3m1", "property": "electric field gradients and quadrupole couplings", "method": {"name": "r²SCAN", "program": "dft", "known_error": "These runs use the DFT code's usual PAW data, as the ground state did."}, "notes": ["The gradients are for atoms at rest. Vzz is the tensor's principal value of largest size. A coupling is the size of eQVzz/h, for the isotope's tabulated quadrupole moment Q (Stone, IAEA, INDC(NDS)-0833, 2021). A site's number counts its element's sites in the structure's order.", "Spin–orbit coupling is left out, which can move the gradients at and beside Hg. In our tests it moved some heavy elements' by next to nothing, and Bi's in Bi₂Se₃ by over half.", "We haven't compared a gradient at Hg with measurement, so the known error doesn't cover it.", "The gradients are those of the magnetic state, whose order, uneven filling of the orbitals or slight distortion can give a site a gradient or an asymmetry that the structure's symmetry forbids. Where it makes a site's atoms differ, the largest is given. An NQR line leaves out the hyperfine field of that order, which would split it.", "The remaining notes are on the crystal's structure and ground state.", "Without a U, r²SCAN can turn an insulating oxide or halide with moments into a metal.", "r²SCAN can give a metal moments that are too large, or that the real one lacks, and can choose the wrong order."], "caution": "Some of these results are doubtful; see the notes after them.", "values": {"sites": {"Rb1": {"Vzz_1e21_V_per_m2": -1.91, "asymmetry": 0.0, "isotope": "87Rb", "quadrupole_coupling_size_MHz": 6.15, "highest_NQR_line_MHz": 3.07}, "Rb2": {"Vzz_1e21_V_per_m2": 0.92, "asymmetry": 0.0, "isotope": "87Rb", "quadrupole_coupling_size_MHz": 2.96, "highest_NQR_line_MHz": 1.48}, "K": {"Vzz_1e21_V_per_m2": -1.5, "asymmetry": 0.0, "isotope": "39K", "quadrupole_coupling_size_MHz": 2.18, "highest_NQR_line_MHz": 1.09}, "Hg": {"Vzz_1e21_V_per_m2": 4.14, "asymmetry": 0.0, "Vzz_axis": "along c", "isotope": "201Hg", "quadrupole_coupling_size_MHz": 38.8, "highest_NQR_line_MHz": 19.4}, "F1": {"Vzz_1e21_V_per_m2": 16.3, "asymmetry": 0.01}, "F2": {"Vzz_1e21_V_per_m2": 9.44, "asymmetry": 0.01}}}, "structure": {"cell": {"a": 6.462, "c": 7.982}, "sites": [["Rb", "1a", 0, 0, 0], ["Rb", "2d", "1/3", "2/3", 0.3425], ["K", "1b", 0, 0, 0.5], ["Hg", "2d", "1/3", "2/3", 0.8433], ["F", "3e", 0.5, 0, 0], ["F", "6i", 0.1729, 0.8271, 0.6897]], "relaxed_in": "r²SCAN", "starting_structure": "a calculated one from the Alexandria database"}, "ground_state": {"method": "r²SCAN", "program": "dft", "energy_above_hull_meV_per_atom": 14, "magnetic_order": "ferromagnetic", "kind_of_order_is_decided_in_this_method": false}, "notes_on_the_results": {"notes": ["At Rb1, Rb2, K, F1 and F2, a coarser mesh of k-points may change the gradient by up to a quarter, or by 0.04 × 10²¹ V/m² where it is small.", "The remaining notes are on the crystal's structure and ground state.", "The magnetic order is undecided, since the lowest states are too close to rank with confidence.", "The Hg ions lie on a symmetry axis and, by a rough count from the net moment, may have their d level partly filled, and no run started from a Jahn–Teller distortion that alternates from ion to ion. So r²SCAN could have missed a gap that needs such a distortion, or an order of the orbitals or charges.", "The ground state's Fermi level lies below a gap of about 2.7 eV, with 1 hole between them for every 15 atoms."]}, "run_times": {"this_property": ["r²SCAN single point with electric field gradients (15 atoms, 800 k-points, spin-polarised): 16 s on 16 vCPUs (Intel Xeon).", "r²SCAN single point with electric field gradients on a coarser k-mesh as a check (15 atoms, 448 k-points, spin-polarised): 76 s on 4 vCPUs (Intel Xeon).", "Together these used 9.3 vCPU-minutes."]}}